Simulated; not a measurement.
{"formula": "C7H6AgF3N4O3S", "space_group": "P2_1", "property": "spin–orbit splittings at the band edges", "method": {"name": "r²SCAN with spin–orbit coupling", "program": "dft", "known_error": "In our tests on 11 semiconductors with no atom heavier than tellurium, r²SCAN's split-off energies were typically 5% under the measured ones (in Carrier and Wei, arXiv:cond-mat/0403409), while its gaps are usually too narrow, and its spin splittings have had only one test against measurement (Sakano et al., arXiv:1205.3005)."}, "notes": ["The bands, and so the gap, were made self-consistent with spin–orbit coupling, with no atom moved.", "Coordinates of k are in the reciprocal axes of the conventional cell.", "The remaining notes are on the crystal's structure and ground state.", "r²SCAN+rVV10 puts Cu's and Ag's filled d levels too high, so such a compound's gap is typically 0.6 to 1.1 eV too narrow, and can close."], "caution": "The crystal's structure or ground state is in some doubt; see the notes after the results.", "values": {"r²SCAN_gap_without_the_coupling_eV": 3.85, "r²SCAN_gap_with_the_coupling_eV": 3.84, "valence_top_at": "Γ", "conduction_bottom_at": "near k = (0.5, 0.38, −0.5)", "valence_spin_splitting_meV": 0, "valence_spin_splitting_coefficient_α_eV_Å": 0.06, "conduction_spin_splitting_meV": 0}, "structure": {"cell": {"a": 8.517, "b": 6.419, "c": 9.996, "beta": 90.56}, "sites": [["Ag", "2a", -0.0119, -0.0185, 0.2642], ["C", "2a", 0.0569, 0.4678, 0.1666], ["C", "2a", 0.0773, 0.4719, 0.4232], ["C", "2a", 0.0051, 0.9586, 0.6993], ["C", "2a", 0.0274, 0.964, 0.9549], ["C", "2a", 0.2123, 0.492, 0.1292], ["C", "2a", 0.162, -0.052, 0.6628], ["C", "2a", 0.4672, 0.3191, 0.7107], ["O", "2a", 0.2904, -0.0235, 0.1681], ["O", "2a", 0.4599, 0.669, 0.8397], ["O", "2a", 0.391, 0.1542, 0.3678], ["N", "2a", 0.0696, 0.4838, 0.9421], ["N", "2a", 0.022, 0.9731, 0.4746], ["N", "2a", 0.2151, 0.4998, -0.0046], ["N", "2a", 0.1668, -0.0436, 0.5288], ["H", "2a", 0.2023, 0.478, 0.4409], ["H", "2a", 0.1518, 0.949, 0.9735], ["H", "2a", 0.3084, 0.538, 0.9369], ["H", "2a", 0.3188, 0.5036, 0.1874], ["H", "2a", 0.268, -0.066, 0.7221], ["H", "2a", 0.2615, -0.0086, 0.4708], ["S", "2a", 0.4259, 0.0567, 0.2401], ["F", "2a", 0.3371, 0.3667, 0.641], ["F", "2a", 0.4437, 0.6954, 0.3653], ["F", "2a", 0.4249, 0.2109, 0.8194]], "relaxed_in": "r²SCAN+rVV10", "starting_structure": "a measured one from the Crystallography Open Database"}, "ground_state": {"method": "r²SCAN+rVV10", "program": "dft", "energy_above_hull_meV_per_atom": 297, "magnetic_order": "none"}, "notes_on_the_results": {"notes": ["Without the coupling, neither edge is a threefold level that lies clear of the other bands, so no split-off energy is given.", "Spins at the valence edge: the band's two branches lie within 1 meV of each other. Near Γ they part by 2αk, with a linear coefficient α of 0.06 eV Å along [0 0 1] and next to nothing across it. The spins keep mostly to one axis, roughly along [3 0 −1]. Their component along it makes up 99% of their squared length, with each direction of k weighted by its splitting squared. Rashba's pattern makes up 45% of the spins' squared length, with the same weights.", "Spins at the conduction edge: the band's two branches lie within 1 meV of each other. The edge lies 0.122 Å⁻¹ from the zone-boundary point k = (0.5, 0.5, −0.5), where time reversal makes them meet, and 20 meV lower than the band there. That is more than the splitting, so the edge has been moved by something else, and no linear coefficient describes it.", "The remaining notes are on the crystal's structure and ground state.", "The crystal's relaxation moved far from the starting structure.", "Its volume ends 7% smaller than in the measured structure from which it began. The calculation leaves out thermal and zero-point expansion."]}, "run_times": {"this_property": ["r²SCAN single point, 2 runs (50 atoms): 13 s (24 k-points) and 27 s (72 k-points) on 16 vCPUs (AMD EPYC).", "r²SCAN single point with band energies, 2 runs (50 atoms, 24 k-points): 37 s (bands at 61 k-points) and 43 s (bands at 44 k-points) on 16 vCPUs (AMD EPYC).", "r²SCAN+SOC single point with band energies (50 atoms, 24 k-points, with a search for the band edges over many further k-points): 2.7 min on 16 vCPUs (AMD EPYC).", "Together these used 75 vCPU-minutes."]}}